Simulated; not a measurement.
{"series": "Crystals of M(iPr-guan)(C3H7N)Cl3 (iPr-guan is CC(C)N=C(N(C)C)[N-]C(C)C; C3H7N is CC(C)[N-2])", "what_changes": "the metal M, or the crystal's form", "about": "These values are gathered from the members' own records, and the series may have further members that aren't given here. A pair of members is compared in the methods that have both. The methods disagree on it if two put it in opposite orders, each by more than any stated margin, and it's otherwise too close to tell if one is within that margin. Signs are counted likewise. A percentage is null where the mean size is within the margin. Agreement between methods doesn't show that they're right.", "quantities": [{"quantity": "the static energy of sublimation, in kJ/mol", "methods_and_checks": ["Plane-wave PAW DFT in VASP 6.6.1, at 520 eV, without spin–orbit coupling. rev-vdW-DF2 relaxed the crystal, with its cell and in its starting symmetry unless a mode at Γ proved clearly unstable, and the free molecule. r²SCAN-D4, r²SCAN+rVV10 and, in all but the dearest crystals, PBE0-D4 are single points on those structures. The compound is taken to stay this crystal and to evaporate whole: melting, other crystal forms, the loss of a ligand and decomposition weren't calculated, so a value doesn't show that it can be sublimed. In a check against measurements, rev-vdW-DF2 met our marks for enthalpies and temperatures, but missed our mark for changes between like compounds. They're mostly halides, carbonyls, cyclopentadienyls and β-diketonates, with no amide or alkoxide. Some vibrations, single points and gases' shapes were redone after its first scores. On 69 measured crystals the enthalpy's mean error was 13% in rev-vdW-DF2, 13% in r²SCAN-D4, 19% in r²SCAN+rVV10 and 11% in PBE0-D4, with biases of +8%, +3%, +17% and +3%. Part of that is the measurements', as two of one compound differ by 13% on average, in the 39 that have several. In rev-vdW-DF2 the change between 92 like pairs was off by 14 kJ/mol (81% of its mean size), with the right sign in 40 of the 53 changes of 10 kJ/mol or more. On 29, the kelvins at which a measured pressure is reached were off by 8%, 12%, 8% and 12%, in that order of methods, and the pressures by a mean 1.0, 1.6, 1.0 and 1.7 powers of ten. For the 16 metal-organics, hypothetical packings included, log10 of the calculated pressure over the measured one averaged +1.2, +1.9, +0.1 and +2.4, and 9 M(acac)3's entropies of sublimation were 12 to 20% too high, which r²SCAN+rVV10's high enthalpies offset. Hypothetical packings were off by 24% in 25 enthalpies and 15% in 6 temperatures, in rev-vdW-DF2. The worst temperature, ZrBr4's, was off by -44%."], "members": [{"member": "Mo(iPr-guan)(C3H7N)Cl3 in P-1, hypothetical, packed as its analogue in COD 4340268", "rev-vdW-DF2": 144.5, "r²SCAN-D4": 131.4, "r²SCAN+rVV10": 150.1, "PBE0-D4": 126.2}, {"member": "W(iPr-guan)(C3H7N)Cl3 in P-1, COD 4340268", "rev-vdW-DF2": 140.0, "r²SCAN-D4": 127.1, "r²SCAN+rVV10": 144.6, "PBE0-D4": 123.6}], "agreement": {"margin": 2.0, "all methods": {"on_each_member's_sign": {"agree": 2, "disagree": 0}, "on_each_pair's_order": {"agree": 1, "disagree": 0}}, "r²SCAN-D4 against rev-vdW-DF2": {"on_each_member's_sign": {"agree": 2, "disagree": 0}, "on_each_pair's_order": {"agree": 1, "disagree": 0}, "mean_difference": -13.0, "mean_absolute_difference_as_percent_of_the_mean_size": 9.1, "mean_absolute_difference_in_changes_between_members_as_percent_of_their_mean_size": 4.4}, "r²SCAN+rVV10 against rev-vdW-DF2": {"on_each_member's_sign": {"agree": 2, "disagree": 0}, "on_each_pair's_order": {"agree": 1, "disagree": 0}, "mean_difference": 5.1, "mean_absolute_difference_as_percent_of_the_mean_size": 3.6, "mean_absolute_difference_in_changes_between_members_as_percent_of_their_mean_size": 22.2}, "PBE0-D4 against rev-vdW-DF2": {"on_each_member's_sign": {"agree": 2, "disagree": 0}, "on_each_pair's_order": {"agree": 1, "disagree": 0}, "mean_difference": -17.4, "mean_absolute_difference_as_percent_of_the_mean_size": 12.2, "mean_absolute_difference_in_changes_between_members_as_percent_of_their_mean_size": 42.2}}}]}